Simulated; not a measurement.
{"material": "amorphous Si₃N₄", "defect": "Ag in place of Si", "method": "These results are calculated by density functional theory, in the hybrid HSE06 unless a key names another functional. The film is modelled by 6 periodic cells, with no surface, which were chosen from 32 for a low energy, a wide gap and few dangling bonds. First learned NEP potentials quenched them from the melt at about 20 K/ps and a chosen density, with springs against gas molecules, and the learned PET-MAD-S 1.6 annealed those. r²SCAN then aged each by keeping whichever of over 100 local disturbances lowered it, and r²SCAN+rVV10 relaxed it to zero stress. Plain r²SCAN then relaxed its atoms once more. Each site is a random Si atom of a cell. The film only relaxes about the defect, and isn't melted or annealed with it, so an impurity that was there during growth may be bonded otherwise. Our plane-wave PAW DFT code relaxed each charge at fixed volume and spin, first in r²SCAN (500 eV) from distorted starts and from the neighbouring charges' structures, and then in HSE06 (450 eV) from the best of those, at Γ. Spin–orbit coupling and zero-point motion are left out. Charged cells have Kumagai and Oba's correction, and vertical levels that of Gake et al., both in our own code, with the film's dielectric constants from perturbation theory in r²SCAN, at Γ in one to three of its cells.", "known_error": "In our tests, mostly on vacancies, H and main-group guests in oxides and nitrides, a site's thermodynamic level in HSE06 moved by 0.05 eV in VASP at the same structures (root mean square), by 0.2 in a cell four times as large, and by 0.2 with 60% more starts, which moved a mean of six sites by 0.1. Most hardly moved, and a few by 1 eV or more. Those starts moved HSE06's vertical levels by 0.4 eV, and formation energies in both HSE06 and r²SCAN by 0.2, apart from two sites in Si₃N₄. Where we compared them, HSE06's gaps of such cells lay from about 1.5 eV under measured ones (SiO₂ and AlN) to about 1 over (Nb₂O₅), so whether a level near an edge is in a real film's gap isn't settled.", "check_against_measurements": "We found no measured level of an identified defect in an amorphous nitride. In HSE06, eleven vertical levels in amorphous oxides were 0.9 eV from measured absorption, photoemission and detrapping energies (root mean square), which misses our bar of 0.6, though an absorption also has the attraction that these leave out. The error in a change was 1.2 eV, against 2.1 for predicting none. HSE06's thermodynamic levels in two silicate glasses failed against redox potentials in melts: under 80% of pairs were in order, and changes were worse than predicting none. A melt compensates each charge and these cells don't, and the errors follow the defect's charge, by about 1 eV for each unit.", "warnings": [], "definitions": "A level is the Fermi level at which two relaxed charges are equal in energy, whatever barrier lies between them. A vertical level keeps the atoms of its first charge, and has no attraction between electron and hole. Each method's edges are its own highest filled and lowest empty levels of the same cell with nothing added. They can be tail states, and they and the film's own traps can lie on the miscoordinated atoms that a fast quench leaves. U is the level at which a charge gains an electron less that at which it loses one. It is given only at sites where every carrier is on or beside the defect, and the spin on the Ag changes in both steps with no bond between anions made or broken, so its mean needn't be the difference of the mean levels. A carrier counts as spread if under about half of it lies in a sphere of 15 atoms' volume. So small a cell can't hold a shallow, hydrogen-like state. A state with no unpaired electron is spin-restricted. Each method has its own state of each charge, which is the lowest that it found, except that one with a spread carrier has to be 0.7 eV lower to count, and one with a carrier trapped elsewhere 0.5 eV. Charges that weren't tried can be lower, as the film itself can trap further carriers. A bond is any contact within 0.45 Å of the covalent radii's sum that no third atom bridges at over 80°. Formation energies have the Fermi level at the method's own valence edge, and exchange atoms with fcc Ag and Si. They leave out what the glass itself gained, where undoing the defect shows a gain. If the Ag held all the change, its formal valence would be the charge plus 4.", "charges_tried": ["0", "−1", "−2", "−3"], "sites": 6, "levels": [{"charges": "0/−1", "above_valence_edge_in_hse06_ev": {"mean": 0.94, "standard_deviation": 0.34, "sites": 6}, "below_conduction_edge_in_hse06_ev": {"mean": 3.27, "standard_deviation": 0.37, "sites": 6}, "above_valence_edge_by_site_in_hse06_ev": [1.16, 0.99, 0.29, 1.08, 1.2, 0.9], "above_valence_edge_where_all_carriers_are_on_or_beside_the_defect_in_hse06_ev": {"mean": 0.89, "standard_deviation": 0.41, "sites": 4}, "above_valence_edge_in_r2scan_ev": {"mean": 0.41, "standard_deviation": 0.19, "sites": 6}, "notes_on_hse06": ["At 3 of the 6 sites the spin changes on the atoms beside the Ag, and hardly on the Ag itself.", "At 1 of the 6 sites a carrier lies mainly on the film's atoms beyond the defect's first neighbours at charge 0, in a trap that the film has anyway or that the defect made.", "At 1 of the 6 sites a carrier lies mainly on the film's atoms beyond the defect's first neighbours at charge 0 and −1, in a trap that the film has anyway or that the defect made."]}, {"charges": "−1/−2", "above_valence_edge_in_hse06_ev": {"mean": 1.54, "standard_deviation": 0.33, "sites": 6}, "below_conduction_edge_in_hse06_ev": {"mean": 2.67, "standard_deviation": 0.33, "sites": 6}, "above_valence_edge_by_site_in_hse06_ev": [1.49, 1.78, 1.73, 1.02, 1.9, 1.29], "above_valence_edge_where_all_carriers_are_on_or_beside_the_defect_in_hse06_ev": {"mean": 1.58, "standard_deviation": 0.35, "sites": 5}, "above_valence_edge_in_r2scan_ev": {"mean": 1.07, "standard_deviation": 0.38, "sites": 6}, "notes_on_hse06": ["At 1 of the 6 sites the spin changes on the atoms beside the Ag, and hardly on the Ag itself.", "At 1 of the 6 sites a carrier lies mainly on the film's atoms beyond the defect's first neighbours at charge −1 and −2, in a trap that the film has anyway or that the defect made."]}, {"charges": "−2/−3", "above_valence_edge_in_hse06_ev": {"mean": 2.46, "standard_deviation": 0.26, "sites": 6}, "below_conduction_edge_in_hse06_ev": {"mean": 1.75, "standard_deviation": 0.14, "sites": 6}, "above_valence_edge_by_site_in_hse06_ev": [2.67, 2.83, 2.54, 2.25, 2.18, 2.3], "above_valence_edge_where_all_carriers_are_on_or_beside_the_defect_in_hse06_ev": {"mean": 2.49, "standard_deviation": 0.28, "sites": 5}, "above_valence_edge_in_r2scan_ev": {"mean": 1.95, "standard_deviation": 0.28, "sites": 6}, "notes_on_hse06": ["At 1 of the 6 sites a carrier lies mainly on the film's atoms beyond the defect's first neighbours at charge −2, in a trap that the film has anyway or that the defect made."]}, {"charges": "0/−2", "above_valence_edge_in_hse06_ev": {"mean": 1.24, "standard_deviation": 0.22, "sites": 6}, "below_conduction_edge_in_hse06_ev": {"mean": 2.97, "standard_deviation": 0.24, "sites": 6}, "above_valence_edge_by_site_in_hse06_ev": [1.32, 1.38, 1.01, 1.05, 1.55, 1.09], "above_valence_edge_where_all_carriers_are_on_or_beside_the_defect_in_hse06_ev": {"mean": 1.25, "standard_deviation": 0.26, "sites": 4}, "above_valence_edge_in_r2scan_ev": {"mean": 0.74, "standard_deviation": 0.21, "sites": 6}, "notes_on_hse06": ["At 1 of the 6 sites a carrier lies mainly on the film's atoms beyond the defect's first neighbours at charge 0, in a trap that the film has anyway or that the defect made.", "At 1 of the 6 sites a carrier lies mainly on the film's atoms beyond the defect's first neighbours at charge 0 and −2, in a trap that the film has anyway or that the defect made."]}], "vertical_levels": [{"from_charge": "0", "to_charge": "−1", "above_valence_edge_in_hse06_ev": {"mean": 1.82, "standard_deviation": 0.49, "sites": 4}, "below_conduction_edge_in_hse06_ev": {"mean": 2.4, "standard_deviation": 0.54, "sites": 4}, "above_valence_edge_by_site_in_hse06_ev": [null, 1.85, 1.12, 2.22, 2.11, null], "notes_on_hse06": ["At 2 of the 6 sites there is no value, as a carrier lay away from the defect, the orbital nearest the gap wasn't the defect's, the changed state wasn't found on it, or a calculation failed. The mean leaves such sites out."]}, {"from_charge": "−1", "to_charge": "0", "above_valence_edge_in_hse06_ev": {"mean": 0.35, "standard_deviation": 0.09, "sites": 3}, "below_conduction_edge_in_hse06_ev": {"mean": 3.99, "standard_deviation": 0.28, "sites": 3}, "above_valence_edge_by_site_in_hse06_ev": [0.39, 0.24, null, null, 0.41, null], "notes_on_hse06": ["At 3 of the 6 sites there is no value, as a carrier lay away from the defect, the orbital nearest the gap wasn't the defect's, the changed state wasn't found on it, or a calculation failed. The mean leaves such sites out."]}, {"from_charge": "−1", "to_charge": "−2", "above_valence_edge_in_hse06_ev": {"mean": 2.51, "standard_deviation": 0.16, "sites": 5}, "below_conduction_edge_in_hse06_ev": {"mean": 1.76, "standard_deviation": 0.3, "sites": 5}, "above_valence_edge_by_site_in_hse06_ev": [2.25, 2.57, 2.5, 2.56, 2.68, null], "notes_on_hse06": ["At 1 of the 6 sites there is no value, as a carrier lay away from the defect, the orbital nearest the gap wasn't the defect's, the changed state wasn't found on it, or a calculation failed. The mean leaves such sites out."]}, {"from_charge": "−2", "to_charge": "−1", "above_valence_edge_in_hse06_ev": {"mean": 1.08, "standard_deviation": 0.04, "sites": 3}, "below_conduction_edge_in_hse06_ev": {"mean": 3.29, "standard_deviation": 0.12, "sites": 3}, "above_valence_edge_by_site_in_hse06_ev": [1.09, 1.11, 1.04, null, null, null], "notes_on_hse06": ["At 3 of the 6 sites there is no value, as a carrier lay away from the defect, the orbital nearest the gap wasn't the defect's, the changed state wasn't found on it, or a calculation failed. The mean leaves such sites out."]}, {"from_charge": "−2", "to_charge": "−3", "above_valence_edge_in_hse06_ev": {"mean": 3.21, "standard_deviation": 0.37, "sites": 5}, "below_conduction_edge_in_hse06_ev": {"mean": 1.06, "standard_deviation": 0.27, "sites": 5}, "above_valence_edge_by_site_in_hse06_ev": [3.33, 3.6, 3.5, 2.86, 2.78, null], "notes_on_hse06": ["At 1 of the 6 sites there is no value, as a carrier lay away from the defect, the orbital nearest the gap wasn't the defect's, the changed state wasn't found on it, or a calculation failed. The mean leaves such sites out."]}, {"from_charge": "−3", "to_charge": "−2", "above_valence_edge_in_hse06_ev": {"mean": 1.83, "standard_deviation": 0.2, "sites": 5}, "below_conduction_edge_in_hse06_ev": {"mean": 2.44, "standard_deviation": 0.05, "sites": 5}, "above_valence_edge_by_site_in_hse06_ev": [2.04, 2.05, 1.76, 1.62, 1.67, null], "notes_on_hse06": ["At 1 of the 6 sites there is no value, as a carrier lay away from the defect, the orbital nearest the gap wasn't the defect's, the changed state wasn't found on it, or a calculation failed. The mean leaves such sites out."]}], "u_by_charge_in_hse06_ev": {"−2": {"mean": 0.83, "standard_deviation": 0.4, "sites": 4}}, "states_in_hse06": [{"charge": "0", "sites_by_where_its_carriers_lie": {"on or beside the defect": 4, "some trapped elsewhere in the film": 2}, "sites_where_it_is_the_lowest_of_the_charges_tried_somewhere_in_the_gap": 6, "sites_by_unpaired_electrons": {"1": 5, "3": 1}, "sites_by_element_with_most_spin": {"N": 6}, "sites_with_a_new_bond_between_anions": {"N–N": 1}, "the_guests_spin_and_bonds_are_of": "the 4 of these sites with no carrier elsewhere", "spin_on_the_added_Ag_where_the_state_has_unpaired_electrons": {"mean": 0.03, "standard_deviation": 0.02, "sites": 4}, "bonds_of_the_added_Ag": {"N": {"mean_number": 4.2, "mean_length_angstrom": 2.11}}, "formation_energy_in_r2scan_ev": {"mean": 7.94, "standard_deviation": 0.84, "sites": 6}}, {"charge": "−1", "sites_by_where_its_carriers_lie": {"on or beside the defect": 5, "some trapped elsewhere in the film": 1}, "sites_where_it_is_the_lowest_of_the_charges_tried_somewhere_in_the_gap": 5, "sites_by_unpaired_electrons": {"0": 5, "2": 1}, "sites_by_element_with_most_spin": {"N": 1}, "sites_with_a_new_bond_between_anions": {"N–N": 1}, "the_guests_spin_and_bonds_are_of": "the 5 of these sites with no carrier elsewhere", "spin_on_the_added_Ag_where_the_state_has_unpaired_electrons": {"mean": 0.49, "sites": 1}, "bonds_of_the_added_Ag": {"N": {"mean_number": 4.2, "mean_length_angstrom": 2.13}}, "formation_energy_in_r2scan_ev": {"mean": 8.35, "standard_deviation": 0.89, "sites": 6}}, {"charge": "−2", "sites_by_where_its_carriers_lie": {"on or beside the defect": 5, "some trapped elsewhere in the film": 1}, "sites_where_it_is_the_lowest_of_the_charges_tried_somewhere_in_the_gap": 6, "sites_by_unpaired_electrons": {"1": 6}, "sites_by_element_with_most_spin": {"N": 3, "Ag": 3}, "the_guests_spin_and_bonds_are_of": "the 5 of these sites with no carrier elsewhere", "spin_on_the_added_Ag_where_the_state_has_unpaired_electrons": {"mean": 0.35, "standard_deviation": 0.07, "sites": 5}, "bonds_of_the_added_Ag": {"N": {"mean_number": 4.0, "mean_length_angstrom": 2.21}}, "formation_energy_in_r2scan_ev": {"mean": 9.42, "standard_deviation": 0.97, "sites": 6}}, {"charge": "−3", "sites_by_where_its_carriers_lie": {"on or beside the defect": 6}, "sites_where_it_is_the_lowest_of_the_charges_tried_somewhere_in_the_gap": 6, "sites_by_unpaired_electrons": {"0": 6}, "bonds_of_the_added_Ag": {"N": {"mean_number": 3.5, "mean_length_angstrom": 2.25}}, "formation_energy_in_r2scan_ev": {"mean": 11.38, "standard_deviation": 0.88, "sites": 6}}], "film": {"cells": 6, "atoms_in_a_cell": {"N": 64, "Si": 48}, "atoms_of_all_its_cells_by_number_of_bonds_in_r2scan": {"N": {"2": 9, "3": 355, "4": 20}, "Si": {"4": 277, "5": 11}}, "density_in_r2scan_rvv10_g_per_cm3": 3.07, "static_dielectric_constant_in_r2scan": 8.51, "electronic_dielectric_constant_in_r2scan": 4.21, "gap_in_hse06_ev": 4.21, "gap_in_r2scan_ev": 3.29, "cells_found_to_trap_one_hole_stably_with_nothing_added_in_hse06": "6 of 6", "level_of_that_hole_above_valence_edge_in_hse06_ev": {"mean": 0.37, "standard_deviation": 0.08, "sites": 6}, "cells_found_to_trap_one_electron_stably_with_nothing_added_in_hse06": "6 of 6", "level_of_that_electron_above_valence_edge_in_hse06_ev": {"mean": 3.05, "standard_deviation": 0.23, "sites": 6}}, "run_times": ["a batch of r²SCAN relaxations in our DFT code, 122 runs (112 atoms): 10 to 858 s each on 16 vCPUs (AMD EPYC, Intel Xeon).", "a batch of HSE06 relaxations in our DFT code, 44 runs (112 atoms): 22 to 1,026 s each on 16 vCPUs (AMD EPYC).", "a batch of HSE06 single points in our DFT code, 5 runs (112 atoms): 193 to 282 s each on 16 vCPUs (AMD EPYC)."]}